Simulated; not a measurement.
{"formula": "Tb4Bi3", "space_group": "I-43d", "property": "surface energy and work function", "of": {"face": "(1 1 0)", "terminations": ["half a plane of Bi, with Tb at 0.69 Å beneath it as cut", "half a plane of Bi, with Tb at 0.69 Å beneath it as cut"]}, "method": {"name": "r²SCAN+rVV10 on a slab", "program": "our DFT code", "known_error": "In our r²SCAN tests on four faces of Fe and Ni, work functions were 0.25 to 1.0 eV too low, and Fe's mean surface energy matched measurement; other magnets' are untested."}, "notes": ["The slab was started in the crystal's magnetic order, and no other was tried at the face.", "The surface stress is rough: in our test on one face of a metal, it went from 0.8 to 1.9 N/m with the mesh and the thickness.", "The moments are sizes, for each element's outermost atoms, however deep those lie. Each is within a sphere whose radius is about 0.4 of its atom's shortest bond, so a change in that bond at the face changes the value by that alone.", "The cut leaves half of one plane on each side, and a face that ends in a whole plane can have very different values.", "The cut breaks 19.4 Tb–Bi (3.14 to 3.34 Å) and 6.5 Tb–Tb (3.58 Å) bonds per nm², for the two new faces together.", "The slab's two sides end in the same planes, but their atoms may lie differently, so its energy and stress are their means, and any pair of numbers has one for each.", "The slab is bare and stoichiometric. A learned potential (PET-OMat) chose its cut and starting positions, from which r²SCAN+rVV10 relaxed it, with its middle held. A reconstruction may have been missed, and no other thickness was tried.", "The values leave out spin–orbit coupling.", "The remaining notes are on the crystal's structure and ground state.", "Tb is calculated as trivalent, with its 4f electrons held in the core, so their moment and levels are left out. Its PAW file is pslibrary's, regenerated with an added f projector that was set by agreement with VASP.", "The ground state's values with spin–orbit coupling are our DFT code's without it, plus the changes that VASP finds in r²SCAN, since our DFT code can't add it with our PAW files that hold 4f electrons in the core."], "caution": "Some of these results are doubtful; see the notes after them.", "values": {"mean_surface_energy_J_per_m2": 1.09, "work_function_eV": [3.56, 3.6], "mean_tensile_surface_stress_averaged_over_directions_N_per_m": 0.6, "outer_atoms_move_out_from_slab_middle_A": [{"Bi": -0.05}, {"Bi": -0.06}], "moment_within_spheres_of_topmost_atoms_μB": [{"Tb": 0.18}, {"Tb": 0.1}], "their_moment_within_spheres_in_the_crystal_μB": [{"Tb": 0.31}, {"Tb": 0.31}]}, "structure": {"cell": {"a": 9.352}, "sites": [["Tb", "16c", 0.0731, 0.0731, 0.0731], ["Bi", "12a", 0.375, 0, 0.25]], "relaxed_in": "r²SCAN+rVV10", "starting_structure": "a calculated one from the Materials Project", "slab": {"atoms": 56, "thickness_A": 13.2, "surface_cell": {"a": 8.1, "b": 15.51, "gamma": 100.0}}}, "ground_state": {"method": "r²SCAN+rVV10", "program": "our DFT code", "energy_above_hull_meV_per_atom": 43, "magnetic_order_without_4f_moments": "ferromagnetic"}, "notes_on_the_results": {"notes": ["The final run, on a finer mesh than the relaxation's, leaves forces of up to 0.17 eV/Å, so the moves are rough.", "Another cut of this face gives 1.09 J/m², as the mean of its two sides.", "Another cut of this face gives 1.12 J/m².", "The remaining notes are on the crystal's structure and ground state.", "DFT often gives a metal weak moments, outside its 4f shells, that the real one lacks, so this one's may not be real. In the real crystal, ordered 4f spins can induce such weak moments, and set their order."]}, "run_times": {"this_property": ["The learned potential PET-OMat, first guess at the structure, which DFT may not use (14 atoms): 11 s on 4 vCPUs (AMD EPYC).", "The learned potential PET-OMat, screening and relaxations of candidate slabs, 5 runs: from 50 s (at most 96 atoms, 1 face) to 2.2 min (at most 96 atoms, 7 faces) on 16 vCPUs (AMD EPYC), summing to 6.6 min.", "Our DFT code, r²SCAN+rVV10 relaxation in a fixed cell, 6 runs (spin-polarised, cell with vacuum, 5 steps): from 3.2 min (42 atoms, 16 k-points) to 12 min (56 atoms, 15 k-points) on 16 vCPUs (AMD EPYC), summing to 38 min.", "Our DFT code, r²SCAN+rVV10 relaxation in a fixed cell, 2 runs (84 atoms, spin-polarised, cell with vacuum): 22 min (9 k-points, 5 steps) and 26 min (8 k-points, 8 steps) on 32 vCPUs.", "Our DFT code, r²SCAN+rVV10 single point, 11 runs (spin-polarised): from 3.1 min (14 atoms, 490 k-points) to 27 min (56 atoms, 28 k-points, cell with vacuum) on 16 vCPUs (AMD EPYC), summing to 1.8 h.", "Our DFT code, r²SCAN+rVV10 single point, 3 runs (spin-polarised): from 6.3 min (28 atoms, 340 k-points) to 42 min (84 atoms, 20 k-points, cell with vacuum) on 32 vCPUs, summing to 66 min.", "Together these used 102 vCPU-hours.", "These runs were for 8 cuts of its faces together."]}}